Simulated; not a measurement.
{"material": "amorphous B₀.₅Si₀.₅O₁.₀₇N₀.₄₆ on Ge", "family": "amorphous insulators on silicon, germanium and other cubic channels", "design": {"channel": "Ge", "host": "B", "guest": "Si", "share": 0.5, "nitrogen": 0.3}, "what": "one cell of amorphous B₀.₅Si₀.₅O₁.₀₇N₀.₄₆", "formula": "B25N23O53Si25", "method": "Quenched from the melt with the learned potential PET-MAD, which also gave the vibrations, and relaxed with its cell in r²SCAN (our DFT code). The gap with vibrations is from one snapshot, so its difference from the gap at rest is noisy. A gap is at Γ. It passes over one filled level for every 20 anions, and up to as many empty ones that are spread over fewer than ten atoms. The optical permittivity is from r²SCAN in VASP.", "check_against_measurements": {"summary": "This method failed its check, against internal photoemission from one group on 12 channels and photoemission from seven groups on silicon. Between channels, a change in the insulator's conduction edge over the channel's valence edge was 0.68 eV off (root mean square), where 0.5 was allowed and predicting no change gives 0.70. A change of insulator was 0.69 eV off for electrons, against 0.64, and 0.87 for holes, against 0.92. Without silica, both were about twice as far off as predicting no change. Against internal photoemission, the conduction edges of insulators other than silica lay 0.5 eV too low on silicon, on average, and 0.5 eV too high on germanium. Barriers for holes were 0.7 eV too high on average, and Al₂O₃'s and HfO₂'s on silicon 0.9 to 2.3 eV too high. Nine of the alloy channels weren't compared, SiGe among them. The channel's gap, which the barrier for electrons subtracts, is unchecked, as are the density, the permittivity and the bonds.", "properties": {}}, "caveats": ["By our own rule, a cell is partly crystallised if its cations' strongest Bragg peak is over half a perfect crystal's. Glassy ones have 0.15 to 0.4 of it, and some lie between.", "The hybrid's gaps of these glasses can miss those of real films by about 2 eV either way. Silica's is 9.9 eV against a measured 8.9 (Afanas'ev and Stesmans, 2000)."], "quench_ps": 13.8, "partly_crystallised": false, "density_g_cm3": 2.176, "optical_permittivity_zz": 2.495, "gap_ev": {"r2scan": 4.586, "hse06": 5.687, "dielectric_dependent_pbe0": 7.979, "dielectric_dependent_pbe0_with_vibrations": 7.392}, "cations": {"B": {"anions_around": 2.96, "median_bond_angstrom": 1.391}, "Si": {"anions_around": 4.0, "median_bond_angstrom": 1.648}}, "largest_force_left_ev_angstrom": 0.039, "structure_from_learned_potential": {"lattice_angstrom": [[11.822, 0.0, 0.0], [0.0, 11.822, 0.0], [0.0, 0.0, 11.822]], "sites_fractional": [["B", 0.8213, 0.8019, 0.5117], ["Si", 0.7708, 0.5785, 0.2049], ["O", 0.5057, 0.4226, 0.416], ["O", 0.1094, 0.2966, 0.9718], ["Si", 0.0257, 0.0892, 0.573], ["B", 0.7459, 0.0669, 0.7747], ["O", 0.939, 0.6168, 0.3729], ["B", 0.8588, 0.4184, 0.2086], ["Si", 0.7858, 0.2327, 0.2882], ["O", 0.8829, 0.7827, 0.6137], ["N", 0.4883, 0.9146, 0.9425], ["N", 0.1545, 0.7249, 0.9244], ["Si", 0.1182, 0.8018, 0.8022], ["O", 0.8939, 0.455, 0.8291], ["B", 0.5845, 0.4998, 0.4517], ["N", 0.8539, 0.1009, 0.2987], ["B", 0.3824, 0.9402, 0.0005], ["O", 0.2374, 0.021, 0.2038], ["B", 0.3697, 0.027, 0.1955], ["O", 0.4567, 0.4337, 0.7909], ["O", 0.1566, 0.4768, 0.2815], ["N", 0.2549, 0.7943, 0.2626], ["Si", 0.3557, 0.3095, 0.0674], ["O", 0.9775, 0.4239, 0.3972], ["N", 0.8005, 0.4764, 0.3034], ["O", 0.9873, 0.8437, 0.7965], ["N", 0.8011, 0.7097, 0.2445], ["Si", 0.5613, 0.1335, 0.2991], ["B", 0.5017, 0.8778, 0.6136], ["O", 0.4288, 0.9627, 0.5786], ["O", 0.048, 0.9395, 0.2664], ["Si", 0.1701, 0.1748, 0.9754], ["O", 0.2847, 0.9777, 0.9542], ["N", 0.0557, 0.1028, 0.4349], ["O", 0.9449, 0.6029, 0.9453], ["B", 0.737, 0.9806, 0.596], ["B", 0.3417, 0.7319, 0.2366], ["O", 0.1384, 0.8587, 0.0801], ["N", 0.6552, 0.2241, 0.2203], ["B", 0.1486, 0.104, 0.1731], ["O", 0.7717, 0.279, 0.4174], ["N", 0.4098, 0.9405, 0.1201], ["B", 0.1079, 0.1926, 0.7499], ["Si", 0.7351, 0.3467, 0.5324], ["Si", 0.1184, 0.4249, 0.4023], ["O", 0.1066, 0.0939, 0.0655], ["O", 0.0182, 0.5064, 0.6608], ["B", 0.097, 0.5123, 0.5857], ["O", 0.1506, 0.2909, 0.415], ["B", 0.9049, 0.5077, 0.3646], ["N", 0.1726, 0.5014, 0.5078], ["Si", 0.5734, 0.1681, 0.5541], ["O", 0.6558, 0.4375, 0.8136], ["O", 0.4887, 0.2835, 0.0769], ["N", 0.0896, 0.1672, 0.2538], ["N", 0.5354, 0.2021, 0.4216], ["Si", 0.8789, 0.2458, 0.7027], ["O", 0.5648, 0.262, 0.8143], ["Si", 0.4317, 0.3064, 0.4061], ["O", 0.6816, 0.4709, 0.5074], ["B", 0.8798, 0.714, 0.3433], ["O", 0.5458, 0.5967, 0.8672], ["N", 0.127, 0.4845, 0.0789], ["O", 0.5594, 0.6088, 0.4266], ["B", 0.6614, 0.1973, 0.8569], ["B", 0.6506, 0.5438, 0.8554], ["O", 0.6521, 0.0599, 0.576], ["Si", 0.1666, 0.8903, 0.2106], ["B", 0.5581, 0.3737, 0.8037], ["O", 0.1283, 0.1474, 0.6448], ["O", 0.9106, 0.154, 0.6048], ["O", 0.5252, 0.7921, 0.5416], ["O", 0.3427, 0.597, 0.8376], ["N", 0.0173, 0.2833, 0.7571], ["O", 0.3133, 0.3938, 0.9652], ["O", 0.2933, 0.1905, 0.038], ["N", 0.1386, 0.4845, 0.8432], ["O", 0.7929, 0.9216, 0.2409], ["N", 0.88, 0.5081, 0.1266], ["O", 0.7376, 0.712, 0.4991], ["N", 0.7956, 0.9753, 0.7047], ["O", 0.6541, 0.0329, 0.3255], ["Si", 0.705, 0.8185, 0.2366], ["Si", 0.2629, 0.0146, 0.8226], ["N", 0.4322, 0.1058, 0.2499], ["Si", 0.0197, 0.4277, 0.7769], ["Si", 0.9155, 0.8914, 0.6864], ["Si", 0.9947, 0.0619, 0.3089], ["O", 0.2865, 0.3737, 0.1712], ["O", 0.8362, 0.3537, 0.6246], ["O", 0.5498, 0.8822, 0.719], ["Si", 0.2057, 0.617, 0.8337], ["Si", 0.0005, 0.5659, 0.0667], ["O", 0.6324, 0.8402, 0.1203], ["O", 0.5993, 0.0654, 0.0808], ["O", 0.6831, 0.2336, 0.9743], ["O", 0.7622, 0.9123, 0.5091], ["O", 0.0108, 0.9606, 0.6122], ["O", 0.195, 0.9099, 0.7672], ["O", 0.6306, 0.5811, 0.1697], ["O", 0.4523, 0.1577, 0.6194], ["O", 0.162, 0.692, 0.7245], ["B", 0.1912, 0.4447, 0.1779], ["B", 0.1094, 0.1932, 0.3733], ["O", 0.8708, 0.3059, 0.2045], ["N", 0.6374, 0.066, 0.8318], ["Si", 0.6124, 0.7324, 0.4556], ["N", 0.7795, 0.1844, 0.7876], ["B", 0.1148, 0.7543, 0.0375], ["O", 0.6366, 0.2795, 0.5994], ["B", 0.8598, 0.5489, 0.8875], ["B", 0.7647, 0.018, 0.2933], ["Si", 0.6088, 0.2052, 0.083], ["B", 0.4467, 0.5422, 0.831], ["N", 0.4315, 0.6669, 0.2079], ["N", 0.3932, 0.0354, 0.7694], ["O", 0.0491, 0.6881, 0.1081], ["O", 0.8921, 0.8048, 0.4084], ["O", 0.6113, 0.8, 0.3343], ["B", 0.4173, 0.0538, 0.6513], ["N", 0.1736, 0.134, 0.8378], ["Si", 0.1767, 0.4153, 0.9623], ["O", 0.7513, 0.5915, 0.8913], ["Si", 0.5232, 0.9779, 0.8182], ["B", 0.5312, 0.6252, 0.1923], ["Si", 0.5493, 0.9391, 0.0728]]}, "structure_after_r2scan": {"lattice_angstrom": [[10.865, 0.548, -0.029], [0.548, 12.206, 0.125], [-0.029, 0.125, 12.358]], "sites_fractional": [["B", 0.8156, 0.815, 0.52], ["Si", 0.7972, 0.583, 0.2392], ["O", 0.4951, 0.4619, 0.3912], ["O", 0.0847, 0.3054, 0.9502], ["Si", 0.0416, 0.0874, 0.5666], ["B", 0.7531, 0.0791, 0.7664], ["O", 0.9696, 0.6173, 0.41], ["B", 0.8705, 0.4145, 0.2371], ["Si", 0.7592, 0.234, 0.2979], ["O", 0.8791, 0.8001, 0.6205], ["N", 0.5125, 0.9229, 0.9467], ["N", 0.13, 0.7214, 0.9238], ["Si", 0.1168, 0.8056, 0.807], ["O", 0.9269, 0.5051, 0.7532], ["B", 0.5641, 0.5352, 0.4469], ["N", 0.8292, 0.1028, 0.3225], ["B", 0.393, 0.9399, 0.0015], ["O", 0.2103, 0.0051, 0.1687], ["B", 0.3548, 0.0217, 0.182], ["O", 0.4692, 0.4485, 0.8026], ["O", 0.1763, 0.4506, 0.2704], ["N", 0.2339, 0.791, 0.2526], ["Si", 0.3528, 0.27, 0.0543], ["O", 0.0375, 0.4284, 0.4337], ["N", 0.8438, 0.4813, 0.335], ["O", 0.9794, 0.8665, 0.7941], ["N", 0.817, 0.7097, 0.2781], ["Si", 0.5152, 0.1478, 0.2941], ["B", 0.4959, 0.8989, 0.6264], ["O", 0.4193, 0.9921, 0.5954], ["O", 0.022, 0.9389, 0.2631], ["Si", 0.1325, 0.1765, 0.9659], ["O", 0.2805, 0.9666, 0.9563], ["N", 0.068, 0.0918, 0.4308], ["O", 0.9437, 0.5322, 0.9435], ["B", 0.7273, 0.007, 0.5842], ["B", 0.3273, 0.7252, 0.224], ["O", 0.0887, 0.8451, 0.0764], ["N", 0.6285, 0.2218, 0.2199], ["B", 0.1168, 0.0984, 0.1547], ["O", 0.7292, 0.2936, 0.4158], ["N", 0.4198, 0.9411, 0.1163], ["B", 0.11, 0.1869, 0.7408], ["Si", 0.6989, 0.3616, 0.5243], ["Si", 0.1668, 0.382, 0.3816], ["O", 0.0577, 0.1113, 0.0561], ["O", 0.1407, 0.4595, 0.636], ["B", 0.2199, 0.4335, 0.5659], ["O", 0.187, 0.2517, 0.3819], ["B", 0.9482, 0.5114, 0.395], ["N", 0.2884, 0.4036, 0.4796], ["Si", 0.5255, 0.1828, 0.5389], ["O", 0.6824, 0.4446, 0.8455], ["O", 0.4907, 0.2222, 0.0467], ["N", 0.072, 0.1506, 0.2492], ["N", 0.4726, 0.2249, 0.4106], ["Si", 0.8773, 0.2483, 0.6941], ["O", 0.5867, 0.2776, 0.8319], ["Si", 0.4439, 0.3568, 0.4477], ["O", 0.6624, 0.4921, 0.5076], ["B", 0.8986, 0.7132, 0.3748], ["O", 0.5536, 0.6135, 0.8525], ["N", 0.1375, 0.4668, 0.0746], ["O", 0.528, 0.6418, 0.44], ["B", 0.6833, 0.1957, 0.8698], ["B", 0.6681, 0.5579, 0.8469], ["O", 0.646, 0.1045, 0.5629], ["Si", 0.1382, 0.8848, 0.1923], ["B", 0.5809, 0.3863, 0.8269], ["O", 0.1475, 0.1366, 0.6443], ["O", 0.9188, 0.1677, 0.594], ["O", 0.5037, 0.8176, 0.5528], ["O", 0.3413, 0.6069, 0.8579], ["N", 0.0246, 0.2926, 0.7338], ["O", 0.3183, 0.3586, 0.9564], ["O", 0.264, 0.1739, 0.032], ["N", 0.1514, 0.4822, 0.8385], ["O", 0.7737, 0.9272, 0.2762], ["N", 0.8853, 0.4989, 0.1515], ["O", 0.7289, 0.7309, 0.5089], ["N", 0.7925, 0.0003, 0.6846], ["O", 0.6143, 0.0508, 0.3464], ["Si", 0.7059, 0.8193, 0.2585], ["Si", 0.2562, 0.008, 0.8315], ["N", 0.3901, 0.1072, 0.2387], ["Si", 0.0552, 0.4267, 0.7472], ["Si", 0.9181, 0.9067, 0.6777], ["Si", 0.9831, 0.057, 0.3178], ["O", 0.3087, 0.3429, 0.1603], ["O", 0.7881, 0.3445, 0.6264], ["O", 0.5592, 0.897, 0.7228], ["Si", 0.1942, 0.6162, 0.8401], ["Si", 0.9931, 0.5423, 0.0662], ["O", 0.6522, 0.8263, 0.1342], ["O", 0.6409, 0.0414, 0.097], ["O", 0.7147, 0.2074, 0.9854], ["O", 0.7432, 0.9294, 0.5086], ["O", 0.0236, 0.964, 0.6066], ["O", 0.2085, 0.8994, 0.7775], ["O", 0.6496, 0.5777, 0.2029], ["O", 0.4168, 0.1782, 0.6273], ["O", 0.1557, 0.695, 0.7332], ["B", 0.2094, 0.421, 0.1662], ["B", 0.1213, 0.1663, 0.3558], ["O", 0.8525, 0.3079, 0.2293], ["N", 0.6478, 0.0746, 0.8336], ["Si", 0.5917, 0.7559, 0.4647], ["N", 0.8004, 0.1832, 0.7899], ["B", 0.0797, 0.7445, 0.03], ["O", 0.5504, 0.324, 0.5572], ["B", 0.8815, 0.5503, 0.8483], ["B", 0.7358, 0.024, 0.3205], ["Si", 0.6288, 0.176, 0.0845], ["B", 0.4536, 0.555, 0.8365], ["N", 0.4211, 0.6527, 0.1949], ["N", 0.3893, 0.0499, 0.7822], ["O", 0.0165, 0.6696, 0.0873], ["O", 0.9016, 0.8056, 0.4295], ["O", 0.5919, 0.8101, 0.3421], ["B", 0.3998, 0.075, 0.6685], ["N", 0.1475, 0.1247, 0.8382], ["Si", 0.1747, 0.4051, 0.9533], ["O", 0.7704, 0.6126, 0.8474], ["Si", 0.5365, 0.9866, 0.8245], ["B", 0.536, 0.6194, 0.2002], ["Si", 0.5726, 0.9323, 0.0763]]}, "run_times": ["r²SCAN and HSE06 on the channel's crystal in our DFT code (8 atoms): 44 s on 16 vCPUs (Intel Xeon).", "melt, quench and vibrations of the glass with PET-MAD, 6 runs (126 atoms): 2,983 to 3,091 s each on 4 vCPUs (AMD EPYC).", "r²SCAN relaxation of the glass in our DFT code, 6 runs (126 atoms): 103 to 476 s each on 16 vCPUs (AMD EPYC).", "levels of the glass in our DFT code, once with HSE06 and twice with dielectric-dependent PBE0, 6 runs (126 atoms): 282 to 423 s each on 16 vCPUs (AMD EPYC, Intel Xeon).", "melt and quench of the insulator on the channel with PET-MAD, 10 runs (263 atoms): 707 to 1,778 s each on 16 vCPUs (AMD EPYC, Intel Xeon).", "r²SCAN relaxation of the stack in our DFT code, 10 runs (263 atoms): 306 to 1,184 s each on 16 vCPUs (AMD EPYC, Intel Xeon)."]}